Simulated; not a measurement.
{"formula": "Ca5Au6In", "space_group": "Immm", "property": "plasma frequency and Fermi velocity", "method": {"name": "r²SCAN", "program": "The DFT code and BoltzTraP2 26.3.1", "known_error": "In our tests on 28 metals, its plasma frequencies missed the measured ones by 13% in the median and were mostly too high, most of all in the magnets Fe and FeSn, at 1.7 and 2.6 times the measured."}, "notes": ["BoltzTraP2 interpolated the bands from 2236 irreducible k-points. The sums over the Fermi surface are at 300 K, without spin–orbit coupling. The plasma frequency is Drude's, unscreened. All electrons are taken to have one mean free path λ, which isn't calculated. Correlations that make electrons heavier are left out."], "values": {"plasma_frequency_eV": 4.03, "rms_fermi_velocity_1e5_m_per_s": 5.11, "resistivity_times_mean_free_path_1e-16_ohm_m2": 17.3, "lowest_plasma_frequency_eV": 3.53, "highest_plasma_frequency_eV": 4.83, "resistivity_times_mean_free_path_along_best_axis_1e-16_ohm_m2": 12.6, "resistivity_times_mean_free_path_along_worst_axis_1e-16_ohm_m2": 21.3}, "structure": {"cell": {"a": 5.051, "b": 7.208, "c": 15.039}, "sites": [["Ca", "2a", 0, 0, 0], ["Ca", "4i", 0, 0, 0.3401], ["Ca", "4j", 0.5, 0, 0.1689], ["Au", "4h", 0, 0.2576, 0.5], ["Au", "8l", 0, 0.2484, 0.1668], ["In", "2d", 0.5, 0, 0.5]], "relaxed_in": "r²SCAN", "starting_structure": "a calculated one from the Alexandria database"}, "ground_state": {"method": "r²SCAN", "program": "dft", "energy_above_hull_meV_per_atom": 60, "magnetic_order": "none"}, "notes_on_the_results": {"notes": ["The plasma frequency is 4.83 eV along b, 3.60 along c and 3.53 along a, with a root mean square of 4.03. On their own k-mesh, these sums have 0.54 states per eV and atom at the Fermi level.", "The resistivity times λ is 12.6 × 10⁻¹⁶ Ω m² along b, 21.0 along c and 21.3 along a, with a harmonic mean of 17.3."]}, "run_times": {"this_property": ["r²SCAN single point with band energies, 11 runs (12 atoms, 160 k-points): from 11 s (bands at 50 k-points) to 38 s (bands at 903 k-points) on 16 vCPUs (AMD EPYC), summing to 5.6 min.", "BoltzTraP2, band interpolation and Boltzmann transport, 5 runs (12 atoms): from 5 s (6 bands, 50 irreducible k-points) to 25 s (7 bands, 2,236 irreducible k-points) on 4 vCPUs (Intel Xeon), summing to 56 s.", "Together these used 93 vCPU-minutes."]}}